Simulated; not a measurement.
{"formula": "H", "space_group": "P6_3/mmc", "property": "band gap under pressure", "method": {"name": "r²SCAN+rVV10, from cells of slightly less and more volume with the shape and atoms relaxed, at 0 K", "program": "dft", "known_error": "In our tests of r²SCAN on nine mostly stiff crystals without moments, the gap's dE/d ln V was on average 1.0 eV from the measured one and its dE/dP 7 meV per GPa, though a soft crystal's error per GPa can be many times that."}, "notes": ["Its molecules, chains or layers are only weakly bound to one another, so the modulus, and any slope per GPa, is rough.", "The remaining notes are on the crystal's structure and ground state.", "In a crystal of molecules, the gap in r²SCAN+rVV10 was typically 35 to 45% narrower than by G₀W₀ in our tests."], "structure": {"cell": {"a": 3.393, "c": 5.283}, "sites": [["H", "4f", "1/3", "2/3", 0.1797]], "relaxed_in": "r²SCAN+rVV10", "starting_structure": "a calculated one from the Materials Project"}, "values": {"gap_slope_with_pressure_meV_per_GPa": -4497, "gap_slope_with_log_volume_eV": 2.8, "least_direct_gap_slope_with_log_volume_eV": 2.16, "hydrostatic_bulk_modulus_GPa": 0.6}, "measured": ["Measured on H (solid, P63/mmc): bulk modulus 0.2 GPa.", "Measured on H2 (solid, P63/mmc): bulk modulus 0.2 GPa (measurement temperature between 1 and 300 K)."], "ground_state": {"method": "r²SCAN+rVV10", "program": "dft", "energy_above_hull_meV_per_atom": 0, "band_gap_eV": 9.28, "magnetic_order": "none"}, "notes_on_the_results": {"notes": ["With 2% less and more volume (steps of 0.02 in ln V), and the shape and atoms relaxed, the pressure changes by +0.01 and −0.01 GPa, which is a bulk modulus of 0.6 GPa. Each 1% of volume changes a by 0.39% and c by 0.21%.", "The r²SCAN+rVV10 gap changes by −56 meV when squeezed and by +56 meV when stretched, so dE/d ln V is 2.80 eV and dE/dP is −4496.7 meV per GPa.", "The least direct gap changes by −43 meV when squeezed and by +43 meV when stretched, so its dE/d ln V is 2.16 eV and its dE/dP is −3466.6 meV per GPa."]}, "run_times": {"this_property": ["r²SCAN+rVV10 relaxation in a fixed cell, 7 runs (4 atoms, 847 k-points): from 3 s (1 step) to 6 s (3 steps) on 4 vCPUs (Intel Xeon), summing to 29 s.", "r²SCAN+rVV10 single point with band energies, 3 runs (4 atoms, 245 k-points, bands at 62 k-points): 4 s each on 4 vCPUs (Intel Xeon), summing to 12 s.", "Together these used 2.7 vCPU-minutes."]}}